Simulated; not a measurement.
{"material": "amorphous Ge₀.₉Si₀.₁O₁.₇₁N₀.₁₉ on GaN", "family": "amorphous insulators on GaN and silicon carbide", "design": {"channel": "GaN", "host": "Ge", "guest": "Si", "share": 0.1, "nitrogen": 0.1}, "what": "one cell of amorphous Ge₀.₉Si₀.₁O₁.₇₁N₀.₁₉", "formula": "Ge36N8O68Si4", "method": "Quenched from the melt with the learned potential PET-MAD, which also gave the vibrations, and relaxed with its cell in r²SCAN (our DFT code). The gap with vibrations is from one snapshot, so its difference from the gap at rest is noisy. A gap is at Γ. It passes over one filled level for every 20 anions, and up to as many empty ones that are spread over fewer than ten atoms. The optical permittivity is from r²SCAN in VASP.", "check_against_measurements": {"summary": "Barriers for holes were compared with 18 photoemission values from three groups, mostly of simple oxides on GaN. A change of insulator within one group's values was 0.63 eV off, against 1.03 eV for predicting no change, but among the metal oxides alone it was hardly better than predicting no change. Barriers for electrons failed the same check (1.6 eV off, no better than no change), and oxynitrides, the interface's own dipole and the other properties are unchecked.", "properties": {"barrier for holes": {"bar": "missed, with an error in a change of 0.63 eV, where 0.5 was allowed and predicting no change gives 1.03", "least_change_taken_as_resolved": "0.65 eV"}}, "failed": {"barrier for electrons": "an error in a change of 1.63 eV, against a bar of 0.50 and 1.60 for predicting no change"}}, "known_limit": "Against 12 measured cases on GaN and SiC, ten of this method's conduction edges were within about 0.8 eV, as often high as low. MgO's was about 3 eV too low, and that of an oxide of Al and Ti 1.5 eV too high. So a change in the barrier for electrons between insulators was no better than predicting none.", "caveats": ["By our own rule, a cell is partly crystallised if its cations' strongest Bragg peak is over half a perfect crystal's. Glassy ones have 0.15 to 0.4 of it, and some lie between.", "The hybrid's gaps of these glasses can miss those of real films by about 2 eV either way. Silica's is 9.9 eV against a measured 8.9 (Afanas'ev and Stesmans, 2000), and MgO's barriers on GaN are 2.3 eV for holes and 0.1 for electrons, against a measured 1.2 and 2.8 (Supardan and colleagues, 2019)."], "quench_ps": 15.0, "partly_crystallised": false, "density_g_cm3": 3.665, "optical_permittivity_zz": 2.749, "gap_ev": {"r2scan": 3.262, "hse06": 4.366, "dielectric_dependent_pbe0": 6.259, "dielectric_dependent_pbe0_with_vibrations": 6.153}, "cations": {"Ge": {"anions_around": 4.028, "median_bond_angstrom": 1.755}, "Si": {"anions_around": 4.0, "median_bond_angstrom": 1.624}}, "largest_force_left_ev_angstrom": 0.061, "structure_from_learned_potential": {"lattice_angstrom": [[12.118, 0.0, 0.0], [0.0, 12.118, 0.0], [0.0, 0.0, 12.118]], "sites_fractional": [["N", 0.591, 0.7528, 0.0389], ["O", 0.3467, 0.2766, 0.1909], ["N", 0.672, 0.0358, 0.3916], ["O", 0.2599, 0.4928, 0.5671], ["O", 0.4042, 0.5214, 0.0536], ["O", 0.8283, 0.4714, 0.7643], ["O", 0.2881, 0.7691, 0.8924], ["Ge", 0.4263, 0.091, 0.5667], ["O", 0.4686, 0.1161, 0.0481], ["O", 0.9406, 0.9713, 0.5117], ["O", 0.4666, 0.397, 0.5017], ["N", 0.6987, 0.6211, 0.6138], ["O", 0.5235, 0.7778, 0.6394], ["O", 0.1492, 0.9422, 0.405], ["Ge", 0.6278, 0.8475, 0.9337], ["O", 0.807, 0.7228, 0.1749], ["Ge", 0.4925, 0.5949, 0.3578], ["Ge", 0.1874, 0.0501, 0.8354], ["O", 0.7329, 0.0546, 0.1571], ["O", 0.1994, 0.9377, 0.7451], ["O", 0.9821, 0.3642, 0.2999], ["Ge", 0.1827, 0.3917, 0.4975], ["Si", 0.4846, 0.8358, 0.2941], ["Ge", 0.7032, 0.6698, 0.0798], ["Ge", 0.8379, 0.9771, 0.6122], ["O", 0.7696, 0.3286, 0.2033], ["Ge", 0.026, 0.8757, 0.4428], ["O", 0.5102, 0.2057, 0.578], ["O", 0.0963, 0.7402, 0.7508], ["Ge", 0.9037, 0.0952, 0.843], ["Ge", 0.6245, 0.0428, 0.2489], ["Ge", 0.2277, 0.7939, 0.7641], ["O", 0.0607, 0.462, 0.4818], ["O", 0.8418, 0.1346, 0.9641], ["O", 0.7578, 0.9151, 0.9537], ["O", 0.9467, 0.9618, 0.0864], ["Ge", 0.882, 0.7153, 0.2962], ["O", 0.2602, 0.34, 0.3881], ["N", 0.6956, 0.7906, 0.8026], ["O", 0.5441, 0.3373, 0.091], ["Ge", 0.74, 0.1572, 0.4505], ["O", 0.3317, 0.1113, 0.6728], ["Ge", 0.8301, 0.8562, 0.8322], ["N", 0.8479, 0.9907, 0.7594], ["O", 0.7608, 0.389, 0.9667], ["Ge", 0.859, 0.075, 0.0948], ["O", 0.3584, 0.3447, 0.7129], ["O", 0.5448, 0.1626, 0.2526], ["O", 0.9743, 0.6016, 0.6475], ["Ge", 0.6122, 0.9417, 0.4897], ["Ge", 0.8863, 0.2654, 0.2607], ["Ge", 0.5199, 0.4748, 0.135], ["Ge", 0.0547, 0.2862, 0.8189], ["O", 0.7969, 0.714, 0.4152], ["O", 0.3637, 0.8942, 0.0775], ["O", 0.94, 0.1711, 0.1672], ["O", 0.6235, 0.5554, 0.4002], ["Ge", 0.6133, 0.5168, 0.6847], ["O", 0.3559, 0.873, 0.3079], ["O", 0.4706, 0.5488, 0.6714], ["Ge", 0.7535, 0.5077, 0.8838], ["Ge", 0.3867, 0.4485, 0.6142], ["O", 0.8324, 0.4826, 0.4535], ["O", 0.5504, 0.9234, 0.2169], ["O", 0.0287, 0.329, 0.9539], ["O", 0.3536, 0.0639, 0.4438], ["Ge", 0.7411, 0.5936, 0.472], ["Ge", 0.2917, 0.9327, 0.4221], ["O", 0.6342, 0.3831, 0.6346], ["O", 0.525, 0.9906, 0.5922], ["O", 0.9543, 0.8288, 0.9072], ["O", 0.9912, 0.5572, 0.8891], ["O", 0.5446, 0.8384, 0.417], ["Si", 0.5695, 0.3167, 0.5369], ["O", 0.9641, 0.8333, 0.3192], ["Ge", 0.4006, 0.7381, 0.5766], ["O", 0.9427, 0.2092, 0.7691], ["Ge", 0.2612, 0.8058, 0.0288], ["N", 0.4583, 0.4724, 0.2764], ["O", 0.1768, 0.2702, 0.5762], ["Si", 0.0026, 0.7325, 0.6565], ["O", 0.7193, 0.8793, 0.5745], ["O", 0.1338, 0.8732, 0.0291], ["O", 0.6615, 0.2791, 0.4479], ["O", 0.6221, 0.5241, 0.8272], ["O", 0.2937, 0.0436, 0.9282], ["Ge", 0.9592, 0.4802, 0.3825], ["O", 0.2528, 0.6943, 0.1166], ["N", 0.6626, 0.5316, 0.1344], ["Ge", 0.2634, 0.2386, 0.6874], ["O", 0.309, 0.7066, 0.6833], ["Ge", 0.4166, 0.9963, 0.9886], ["O", 0.4074, 0.641, 0.4677], ["O", 0.7709, 0.1046, 0.5814], ["O", 0.518, 0.9428, 0.902], ["O", 0.1632, 0.5042, 0.0118], ["O", 0.7884, 0.6221, 0.9648], ["Ge", 0.664, 0.7591, 0.6644], ["Ge", 0.3284, 0.3943, 0.2753], ["Ge", 0.2684, 0.5523, 0.0976], ["Ge", 0.024, 0.4683, 0.9991], ["O", 0.3262, 0.8572, 0.5382], ["Ge", 0.9675, 0.5092, 0.7552], ["O", 0.0611, 0.4009, 0.7311], ["N", 0.1741, 0.1963, 0.7998], ["O", 0.8585, 0.1886, 0.3788], ["O", 0.2318, 0.4877, 0.2216], ["O", 0.9223, 0.4755, 0.1032], ["O", 0.0508, 0.7689, 0.536], ["Si", 0.0177, 0.9148, 0.9849], ["Ge", 0.4727, 0.2234, 0.1432], ["O", 0.4944, 0.7062, 0.2619], ["O", 0.9724, 0.6017, 0.3063], ["Ge", 0.7778, 0.4326, 0.1036], ["O", 0.0459, 0.0287, 0.9002], ["O", 0.8913, 0.8005, 0.6881]]}, "structure_after_r2scan": {"lattice_angstrom": [[11.906, 0.157, 0.091], [0.157, 12.012, -0.138], [0.091, -0.138, 12.443]], "sites_fractional": [["N", 0.5759, 0.7477, 0.0403], ["O", 0.3448, 0.279, 0.19], ["N", 0.6777, 0.0307, 0.3934], ["O", 0.2627, 0.4977, 0.569], ["O", 0.4093, 0.5151, 0.0623], ["O", 0.834, 0.4819, 0.7764], ["O", 0.2919, 0.7554, 0.8873], ["Ge", 0.4261, 0.0917, 0.5544], ["O", 0.4703, 0.1094, 0.0541], ["O", 0.9497, 0.9697, 0.5132], ["O", 0.476, 0.3996, 0.505], ["N", 0.6977, 0.6196, 0.6186], ["O", 0.5175, 0.7794, 0.6437], ["O", 0.1518, 0.9353, 0.3938], ["Ge", 0.6074, 0.8401, 0.9376], ["O", 0.7905, 0.7309, 0.1844], ["Ge", 0.5011, 0.5874, 0.3624], ["Ge", 0.1849, 0.0568, 0.8365], ["O", 0.7359, 0.0671, 0.166], ["O", 0.2185, 0.9409, 0.7549], ["O", 0.9894, 0.3568, 0.3079], ["Ge", 0.1853, 0.4008, 0.4958], ["Si", 0.4976, 0.827, 0.2976], ["Ge", 0.694, 0.6716, 0.0861], ["Ge", 0.8474, 0.9599, 0.6174], ["O", 0.7769, 0.3344, 0.2072], ["Ge", 0.0306, 0.8697, 0.4393], ["O", 0.5117, 0.2046, 0.5703], ["O", 0.094, 0.7581, 0.7463], ["Ge", 0.8916, 0.104, 0.8422], ["Ge", 0.6284, 0.0387, 0.2557], ["Ge", 0.2321, 0.7942, 0.7654], ["O", 0.0731, 0.4868, 0.4674], ["O", 0.8321, 0.1369, 0.9663], ["O", 0.7292, 0.9234, 0.9615], ["O", 0.9432, 0.9624, 0.0767], ["Ge", 0.8708, 0.7155, 0.2989], ["O", 0.2671, 0.3434, 0.3904], ["N", 0.6889, 0.7918, 0.8048], ["O", 0.5526, 0.3283, 0.1001], ["Ge", 0.7542, 0.1467, 0.4534], ["O", 0.3218, 0.1106, 0.6518], ["Ge", 0.8066, 0.8753, 0.8454], ["N", 0.8334, 0.9975, 0.7628], ["O", 0.7635, 0.3903, 0.97], ["Ge", 0.8584, 0.0813, 0.0933], ["O", 0.3529, 0.3409, 0.7048], ["O", 0.5374, 0.1552, 0.2586], ["O", 0.9747, 0.611, 0.6559], ["Ge", 0.6179, 0.9384, 0.4894], ["Ge", 0.8919, 0.2621, 0.2624], ["Ge", 0.5247, 0.4688, 0.142], ["Ge", 0.0463, 0.2913, 0.8123], ["O", 0.7921, 0.7132, 0.4212], ["O", 0.3461, 0.8998, 0.0734], ["O", 0.9458, 0.1748, 0.1595], ["O", 0.6322, 0.5434, 0.4054], ["Ge", 0.6161, 0.514, 0.6905], ["O", 0.3648, 0.8618, 0.3059], ["O", 0.4706, 0.5459, 0.6786], ["Ge", 0.7509, 0.5107, 0.8921], ["Ge", 0.3894, 0.4474, 0.6158], ["O", 0.842, 0.4814, 0.4635], ["O", 0.5642, 0.9135, 0.2231], ["O", 0.0264, 0.3314, 0.9463], ["O", 0.3604, 0.0599, 0.4316], ["Ge", 0.7436, 0.5916, 0.4799], ["Ge", 0.296, 0.9291, 0.4144], ["O", 0.6392, 0.3778, 0.6397], ["O", 0.5232, 0.989, 0.5868], ["O", 0.9373, 0.8344, 0.8997], ["O", 0.0068, 0.5669, 0.8943], ["O", 0.5509, 0.8326, 0.4195], ["Si", 0.5784, 0.314, 0.5391], ["O", 0.9602, 0.8279, 0.3227], ["Ge", 0.3998, 0.7409, 0.5726], ["O", 0.9271, 0.2189, 0.7718], ["Ge", 0.2594, 0.7993, 0.0192], ["N", 0.4619, 0.4684, 0.2799], ["O", 0.1673, 0.279, 0.5689], ["Si", 0.0091, 0.7406, 0.6475], ["O", 0.7172, 0.874, 0.5789], ["O", 0.1287, 0.866, 0.0044], ["O", 0.6768, 0.2739, 0.4552], ["O", 0.621, 0.5239, 0.8301], ["O", 0.2843, 0.0691, 0.935], ["Ge", 0.9618, 0.4811, 0.3799], ["O", 0.2474, 0.6933, 0.1093], ["N", 0.6639, 0.5305, 0.1366], ["Ge", 0.2539, 0.2396, 0.6752], ["O", 0.3052, 0.7074, 0.6745], ["Ge", 0.4022, 0.0014, 0.9901], ["O", 0.413, 0.6392, 0.4688], ["O", 0.7789, 0.092, 0.5797], ["O", 0.4956, 0.9334, 0.9], ["O", 0.1721, 0.4893, 0.0171], ["O", 0.7856, 0.625, 0.9735], ["Ge", 0.66, 0.7611, 0.6675], ["Ge", 0.3286, 0.3965, 0.2772], ["Ge", 0.2698, 0.5489, 0.102], ["Ge", 0.0296, 0.4697, 0.9974], ["O", 0.325, 0.8601, 0.5322], ["Ge", 0.9726, 0.5237, 0.7638], ["O", 0.0598, 0.4067, 0.7307], ["N", 0.164, 0.1959, 0.7844], ["O", 0.867, 0.1751, 0.3699], ["O", 0.2325, 0.4957, 0.2272], ["O", 0.9283, 0.4757, 0.1017], ["O", 0.0629, 0.7618, 0.5284], ["Si", 0.011, 0.9164, 0.9719], ["Ge", 0.4741, 0.2184, 0.1484], ["O", 0.5131, 0.6956, 0.2671], ["O", 0.9567, 0.5941, 0.2949], ["Ge", 0.7843, 0.4321, 0.1049], ["O", 0.0392, 0.0315, 0.8933], ["O", 0.8957, 0.8175, 0.6649]]}, "run_times": ["r²SCAN and HSE06 on the channel's crystal in our DFT code (4 atoms): 11 s on 16 vCPUs (Intel Xeon).", "melt, quench and vibrations of the glass with PET-MAD, 6 runs (116 atoms): 1,090 to 1,237 s each on 4 vCPUs (Intel Xeon).", "r²SCAN relaxation of the glass in our DFT code, 5 runs (116 atoms): 150 to 1,879 s each on 16 vCPUs (AMD EPYC, Intel Xeon).", "levels of the glass in our DFT code, once with HSE06 and twice with dielectric-dependent PBE0, 5 runs (116 atoms): 372 to 1,579 s each on 16 vCPUs (AMD EPYC, Intel Xeon).", "r²SCAN relaxation of the glass in our DFT code, with no result: 392 s on 16 vCPUs (AMD EPYC).", "melt and quench of the insulator on the channel with PET-MAD, 10 runs (296 atoms): 644 to 1,488 s each on 16 vCPUs (AMD EPYC, Intel Xeon).", "r²SCAN relaxation of the stack in our DFT code, 10 runs (386 atoms): 300 to 1,223 s each on 16 vCPUs (AMD EPYC)."]}